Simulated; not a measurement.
{"formula": "ZrS2", "space_group": "P-3m1", "property": "point defect", "of": {"defect": "Sc on Zr's site"}, "method": {"name": "r²SCAN+rVV10 supercell at one k-point, searched from several starting structures in PBEsol, corrected for its size, and set against HSE06's band edges, with the energies of the states that are stable or nearly so from a larger supercell of 108 atoms", "program": "VASP 6.6.1, with our DFT code for the band edges and the permittivity, and pydefect 0.10.1 for the correction", "known_error": "Twenty-four acceptors' levels were 0.26 eV from measured ones on average, and mostly too deep; formation energies were 0.5 eV off for Schottky and Frenkel pairs, nearly all in halides, and a like calculation of neutral oxygen vacancies was 0.8 eV off; those tests had no larger supercell, with which 21 acceptors' error fell from 0.22 to 0.16 eV."}, "notes": ["Charges from +1 to −1 were calculated, in a supercell of 54 atoms whose images lie 11.0 Å apart. There, at one mean-value k-point, away from Γ, VASP relaxed nine defect structures with PBEsol, and then, with r²SCAN+rVV10, the best at each charge that the defect held. A relaxation stops, often at its first step in the second functional, once it is predicted to gain under 4 meV more in the first or 8 meV in the second, and that gain is counted. One that runs out of steps may have up to 50 meV left. The size correction (after Kumagai and Oba) uses a static permittivity of 6 to 43 by axis.", "Where Sc has a partly filled d or f shell, its levels are less sure, since r²SCAN misplaces such a shell.", "Only the nearest neighbours are listed, so longer bonds may be left out.", "The remaining notes are on the crystal's structure and ground state.", "The gap in r²SCAN+rVV10 is typically 20 to 30% too narrow, by our tests."], "values": {"host_band_gap_eV": 1.68, "stable_charges": [0, -1], "transition_levels": [{"charges": "0/-1", "above_valence_band_eV": 0.02, "below_conduction_band_eV": 1.65, "kind": "shallow acceptor"}], "formation_energy_with_fermi_level_at_valence_band_top_eV": {"+1": 1.69, "0": 1.31, "-1": 1.33}, "formation_energy_with_fermi_level_in_mid_gap_eV": 0.5, "growth_for_these_energies": {"favours_the_defect": "most", "chemical_potentials_from_elements_at_0_K_eV": {"Sc": -4.98, "Zr": -4.65}, "in_equilibrium_with": ["solid ZrS₃ from the Materials Project", "solid Sc₂S₃ from the Materials Project"]}}, "structure": {"cell": {"a": 3.674, "c": 5.862}, "sites": [["Zr", "1a", 0, 0, 0], ["S", "2d", "1/3", "2/3", 0.2461]], "relaxed_in": "r²SCAN+rVV10", "starting_structure": "a calculated one from the Materials Project"}, "ground_state": {"method": "r²SCAN+rVV10", "program": "our DFT code", "energy_above_hull_meV_per_atom": 0, "magnetic_order": "none"}, "notes_on_the_results": {"notes": ["Aligned by the mean electrostatic potential, HSE06's valence-band top lies 0.31 eV below r²SCAN+rVV10's, and its conduction-band bottom 0.20 eV above r²SCAN+rVV10's, whose gap is 1.17 eV with the supercell's settings. Unless it is said below, a deep level stays put while those edges move, so its depth changes by that edge's shift.", "With r²SCAN+rVV10, VASP also relaxed the states that are stable or nearly so in a larger supercell, of 108 atoms whose images lie 14.0 Å apart, and corrected them likewise. That changed their energies by −0.06 eV at −1. The results include those changes, while the structures and any other state's energy are the first cell's. Counting from the valence-band top, the first cell alone gave (0/−1) shallow, about 0.023 eV from the valence-band top by a hydrogen-like model.", "The level (0/−1) is shallow: no deeper state of its hole was found by a search that began in PBEsol, and a hydrogen-like model with a calculated band mass of 0.81 free-electron masses binds it by roughly 0.023 eV. No positive state was found to be stable in the gap (though the crossing (+1/−1) lies only 0.18 eV inside the valence band).", "At a charge of −1, it has 6 S at 2.58 Å, where Zr had 6 S at 2.57 Å.", "At a charge of +1 it or the atoms near it can rearrange, but the best such structure that was found misses being stable by 0.38 eV where it comes nearest: it has 6 S at 2.44 to 2.62 Å, where Zr had 6 S at 2.57 Å, and lies 0.4 Å off the site, and 2 S atoms have moved 0.7 Å towards the defect's site.", "With the Fermi level less than 0.34 eV below the conduction-band bottom its energy is below zero, so it would form until it had pushed the Fermi level back."]}, "run_times": {"this_property": ["Our DFT code, r²SCAN single point, 2 runs (3 atoms): 5 s (144 k-points) and 6 s (700 k-points) on 4 vCPUs (AMD EPYC).", "Our DFT code, r²SCAN single point with band energies, 3 runs (3 atoms): from 3 s (144 k-points, bands at 41 k-points) to 6 s (144 k-points, bands at 127 k-points) on 4 vCPUs (AMD EPYC), summing to 13 s.", "Our DFT code, HSE06 single point with band energies (3 atoms, 288 k-points, bands at 3 k-points): 21 s on 16 vCPUs (AMD EPYC).", "Our DFT code, r²SCAN DFPT Γ-point phonons, permittivity and Born charges with their ground state (3 atoms, 288 k-points, 288-point k-mesh for the density and further k-points of its own for the field's response): 17 s on 4 vCPUs (AMD EPYC).", "pydefect, finite-size charge corrections, 13 runs: 2 s each on 4 vCPUs, summing to 26 s.", "Its runs, timed or not, include those on the perfect crystal, and any on an element, but not those behind its hull of competing phases."]}}